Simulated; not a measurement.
{"material": "amorphous SiO₂/largely crystalline HfO₂ with an oxide layer of 75% Th and 25% Sr", "family": "dipole layers between amorphous silica and largely crystalline hafnia", "design": {"dopant": "Sr", "codopant": "Th", "share": 75}, "added_cations_1e14_per_cm2": {"Sr": 1.81, "Th": 5.44}, "method": "Learned potentials made this structure. NEP89 quenched the two films, and PET-MAD relaxed them, and then, with every mass set to 25 u, melted the middle of the stack at 5000 K, held it at 3200 K for 4.5 ps, cooled it to 1400 K in 9 ps and then to 100 K, and relaxed it. r²SCAN at 500 eV (PAW, Γ point, dipole correction) then relaxed it for up to 12 steps, towards 0.12 eV/Å. Atoms tagged 0 stayed where the potentials put them, and those tagged 2 moved as one body. The undoped stacks' and crystalline oxides' values were calculated beforehand in the DFT code, with the same PAW files. A threshold shift is the vacuum step of a blank, which is the same stack with a layer of HfO₂, less this stack's.", "check_against_measurements": "This method missed its check: for six elements, differences between mean shifts were 0.32 V off, where 0.25 was allowed and predicting no change gives 0.44. That supports a large change's direction, and not its size. The other quantities are unchecked. Measured with Sr alone, in other stacks: the most negative of five caps of unknown dose (Kirsch et al., Applied Physics Letters, 2008), whose shifts were 0.25 to 0.6 V in size (Sivasubramani et al., VLSI Symposium 2007). No measured shift was compared for Th.", "limits": "There is no silicon channel, gate metal or fixed charge, and the layer was put at the interface by hand. The potentials have no explicit long-range electrostatics. PET-MAD's energies favour large dipoles more than r²SCAN's do, so it probably exaggerates differences between layers. The slab's free faces can set its gap. The melt's height is fixed by an assumed volume for each oxide, which the added thickness mostly repeats.", "note": "This is one small glass. Its step scatters from glass to glass by 0.6 to 1.2 V, depending on the layer, so only the mean of many is a prediction. A state's shares are as the DFT code divides it among the atoms, and another division would give other shares.", "zero_of_the_shifts": "The blank only adds HfO₂ to HfO₂, which should shift nothing, yet its vacuum step lies 0.26 ± 0.05 V from that of the stack with no layer, for an unknown cause. So the zero of these shifts is unsure by about that much, and those from the blank were mostly more negative than the measured ones.", "threshold_shift_of_all_cells_V": {"mean": -0.555, "standard_error": 0.072, "cells": 128, "mean_from_the_stack_with_no_layer": -0.291}, "r2SCAN": {"vacuum_step_hafnia_less_silica_eV": -1.633, "slab_gap_eV": 3.785, "highest_filled_state_shares": {"O": 0.9, "Si": 0.01, "Hf": 0.01, "Sr": 0.0, "Th": 0.08}, "lowest_empty_state_shares": {"O": 0.39, "Si": 0.0, "Hf": 0.61, "Sr": 0.0, "Th": 0.0}, "threshold_shift_V": -0.37, "largest_force_left_eV_per_angstrom": 0.09, "dopants": {"Sr": {"effective_coordination_number": 6.22, "oxygen_bond_angstrom": 2.601, "share_of_its_oxygens_on_Si": 0.71, "share_of_its_oxygens_on_Hf": 0.14}, "Th": {"effective_coordination_number": 5.75, "oxygen_bond_angstrom": 2.34, "share_of_its_oxygens_on_Si": 0.39, "share_of_its_oxygens_on_Hf": 0.43}}, "Si_O_Si_bridges": 44, "oxygens_on_one_Si": 9, "O_O_bonds": 0}, "structure_from_the_learned_potentials": {"cell_angstrom": [10.5, 10.5, 30.0], "elements": "O O Si O Si Si Si O O O O Si O O O O O O O Si O Si O Si O Si Si O O Si O Si O O O O O Si O O Si O Si Si O O Si O O O O Si Si O O O Si O Si O O O O O O O O Si O Si Si O Hf O O Hf O Hf O O Hf O Hf O O O O O Hf Hf O O Hf O O O O Hf O O Hf O O O O O O O Hf Hf O O O O Hf O Hf O Hf Hf O O Hf Hf Hf O O Hf O O Hf O Hf O O O O Hf O Hf O O O O O O Sr O Th O Th Th O Th O O Th O O Sr O O O O Th O", "tags": "0111000110110110100101010110110110111100010001011111101100011000100111012211111112222121122112112121121111221221212222211222112122222111221121211111111111111111111111", "positions_angstrom": [[1.367, 3.552, 9.072], [8.964, 3.659, 9.658], [7.372, 4.371, 9.392], [1.172, 5.772, 13.546], [2.68, 0.043, 7.277], [1.785, 3.06, 7.575], [7.221, 2.867, 5.96], [3.076, 4.235, 12.433], [9.09, 9.98, 10.987], [1.906, 1.447, 7.508], [7.161, 8.266, 11.02], [4.222, 8.536, 12.319], [5.672, 4.278, 8.664], [1.073, 0.641, 17.859], [3.925, 8.52, 10.745], [3.459, 10.0, 8.623], [2.27, 1.843, 12.154], [0.466, 3.497, 6.65], [2.461, 7.602, 8.602], [3.459, 2.713, 12.873], [6.526, 1.433, 5.559], [1.379, 7.435, 12.928], [8.234, 2.994, 7.313], [7.54, 9.779, 10.61], [9.153, 5.465, 6.583], [6.072, 5.211, 15.052], [5.709, 0.792, 12.687], [6.089, 9.77, 6.793], [6.675, 0.375, 11.429], [7.202, 4.603, 12.425], [8.081, 5.749, 8.901], [0.053, 9.29, 10.947], [8.632, 1.965, 15.099], [5.876, 3.805, 6.173], [0.098, 1.89, 10.509], [0.19, 7.967, 11.842], [6.474, 0.988, 14.073], [0.029, 3.444, 10.056], [10.291, 7.312, 7.896], [7.688, 7.738, 7.371], [4.943, 3.433, 7.484], [7.953, 8.366, 13.568], [8.811, 6.591, 7.704], [9.366, 3.856, 6.43], [3.839, 0.305, 6.129], [2.141, 6.546, 11.554], [5.399, 0.698, 6.525], [0.537, 4.324, 11.349], [8.372, 3.604, 12.926], [5.46, 7.588, 12.768], [2.842, 8.287, 13.148], [9.365, 2.884, 13.968], [7.086, 7.584, 12.485], [5.242, 8.067, 8.583], [6.79, 4.25, 10.901], [9.556, 5.556, 17.509], [3.756, 8.474, 9.154], [8.5, 3.417, 5.041], [6.584, 8.789, 7.96], [4.96, 6.37, 15.292], [0.69, 8.009, 14.371], [1.533, 9.385, 6.98], [3.312, 3.668, 7.274], [7.314, 9.8, 9.009], [10.222, 3.873, 14.911], [0.505, 9.265, 9.373], [5.182, 1.82, 7.716], [0.746, 1.424, 11.884], [3.326, 2.484, 14.445], [1.748, 5.111, 12.106], [1.046, 8.33, 8.159], [0.953, 10.324, 11.843], [8.444, 9.63, 23.425], [4.946, 0.566, 24.952], [7.762, 6.119, 12.388], [1.502, 0.288, 19.746], [10.357, 9.1, 19.137], [4.992, 5.424, 19.488], [8.468, 8.913, 21.048], [4.984, 9.407, 21.267], [10.345, 2.826, 20.917], [10.191, 5.498, 23.143], [1.44, 4.379, 23.429], [3.194, 0.242, 23.14], [3.192, 5.489, 23.134], [9.392, 8.276, 16.312], [10.194, 0.247, 23.132], [6.374, 3.926, 19.164], [1.095, 5.371, 18.629], [6.694, 6.965, 24.525], [1.442, 0.564, 24.953], [4.852, 1.713, 21.076], [8.437, 10.315, 19.21], [1.439, 3.006, 24.903], [4.924, 4.195, 21.312], [3.138, 1.509, 19.364], [4.939, 3.008, 24.907], [8.416, 4.816, 18.984], [3.192, 2.964, 22.947], [4.6, 6.774, 18.119], [6.53, 2.828, 20.862], [8.441, 5.818, 24.959], [1.382, 6.65, 17.089], [1.398, 4.158, 21.316], [1.446, 9.299, 21.313], [1.514, 1.669, 21.207], [10.192, 8.221, 22.946], [6.693, 8.219, 22.942], [6.578, 8.01, 20.731], [10.194, 6.968, 24.531], [4.943, 5.816, 24.948], [3.143, 4.535, 19.322], [10.194, 2.971, 22.945], [5.302, 0.864, 17.722], [3.194, 6.963, 24.522], [3.193, 8.215, 22.938], [10.194, 1.714, 24.527], [6.695, 0.246, 23.135], [6.694, 1.712, 24.53], [3.131, 2.995, 20.775], [10.288, 3.709, 19.134], [8.444, 0.564, 24.953], [1.443, 9.629, 23.424], [3.193, 1.712, 24.531], [10.376, 7.867, 20.715], [4.786, 6.878, 20.898], [8.442, 8.26, 24.898], [3.2, 8.126, 20.814], [4.942, 8.257, 24.896], [8.445, 3.006, 24.9], [4.942, 4.375, 23.428], [6.694, 5.494, 23.137], [8.443, 4.381, 23.43], [3.156, 9.208, 16.106], [10.309, 1.84, 13.134], [8.42, 3.795, 21.098], [1.445, 8.258, 24.897], [4.944, 9.629, 23.424], [3.21, 9.466, 19.303], [4.891, 0.329, 19.589], [1.445, 5.817, 24.954], [0.266, 0.158, 15.476], [6.688, 2.967, 22.95], [7.072, 6.332, 19.714], [4.584, 10.068, 12.814], [7.068, 1.111, 19.972], [3.001, 4.678, 15.584], [6.524, 9.196, 19.115], [5.085, 8.277, 16.61], [4.846, 2.118, 12.262], [6.582, 1.984, 16.428], [8.612, 9.957, 14.969], [6.671, 9.57, 15.972], [10.307, 2.347, 16.995], [1.74, 6.977, 20.083], [8.226, 3.215, 17.578], [9.758, 6.234, 15.398], [9.84, 6.142, 19.959], [7.572, 5.73, 15.327], [2.433, 0.083, 14.212], [8.543, 0.498, 17.369], [5.993, 4.598, 13.502], [5.594, 3.958, 15.989], [1.419, 3.914, 17.205], [1.024, 8.964, 16.861], [9.873, 1.068, 19.984]]}, "structure_after_r2SCAN": {"cell_angstrom": [10.5, 10.5, 30.0], "elements": "O O Si O Si Si Si O O O O Si O O O O O O O Si O Si O Si O Si Si O O Si O Si O O O O O Si O O Si O Si Si O O Si O O O O Si Si O O O Si O Si O O O O O O O O Si O Si Si O Hf O O Hf O Hf O O Hf O Hf O O O O O Hf Hf O O Hf O O O O Hf O O Hf O O O O O O O Hf Hf O O O O Hf O Hf O Hf Hf O O Hf Hf Hf O O Hf O O Hf O Hf O O O O Hf O Hf O O O O O O Sr O Th O Th Th O Th O O Th O O Sr O O O O Th O", "tags": "0111000110110110100101010110110110111100010001011111101100011000100111012211111112222121122112112121121111221221212222211222112122222111221121211111111111111111111111", "positions_angstrom": [[1.367, 3.552, 9.072], [8.986, 3.648, 9.627], [7.385, 4.349, 9.379], [1.135, 5.607, 13.534], [2.68, 0.043, 7.277], [1.785, 3.06, 7.575], [7.221, 2.867, 5.96], [3.072, 4.095, 12.487], [9.051, 9.822, 11.009], [1.906, 1.447, 7.508], [7.087, 8.11, 10.894], [4.148, 8.392, 12.304], [5.672, 4.278, 8.664], [0.884, 0.301, 17.851], [3.852, 8.495, 10.738], [3.459, 10.0, 8.623], [2.23, 1.738, 12.064], [0.466, 3.497, 6.65], [2.461, 7.602, 8.602], [3.411, 2.545, 12.854], [6.526, 1.433, 5.559], [1.322, 7.27, 12.891], [8.234, 2.994, 7.313], [7.505, 9.648, 10.611], [9.153, 5.465, 6.583], [6.027, 4.983, 15.032], [5.632, 0.631, 12.7], [6.089, 9.77, 6.793], [6.643, 0.206, 11.484], [7.156, 4.443, 12.405], [8.081, 5.749, 8.901], [0.028, 9.17, 10.933], [8.56, 1.702, 15.009], [5.876, 3.805, 6.173], [0.082, 1.779, 10.412], [0.165, 7.818, 11.776], [6.335, 0.86, 14.11], [0.027, 3.361, 10.042], [10.291, 7.312, 7.896], [7.688, 7.738, 7.371], [4.943, 3.433, 7.484], [7.799, 8.282, 13.407], [8.811, 6.591, 7.704], [9.366, 3.856, 6.43], [3.839, 0.305, 6.129], [2.107, 6.377, 11.535], [5.399, 0.698, 6.525], [0.527, 4.147, 11.389], [8.335, 3.448, 12.894], [5.36, 7.375, 12.641], [2.767, 8.134, 13.115], [9.297, 2.649, 13.909], [6.977, 7.42, 12.36], [5.242, 8.067, 8.583], [6.792, 4.111, 10.865], [9.453, 5.172, 17.463], [3.756, 8.474, 9.154], [8.5, 3.417, 5.041], [6.584, 8.789, 7.96], [4.974, 6.193, 15.273], [0.595, 7.835, 14.31], [1.533, 9.385, 6.98], [3.312, 3.668, 7.274], [7.314, 9.8, 9.009], [10.184, 3.604, 14.856], [0.505, 9.265, 9.373], [5.182, 1.82, 7.716], [0.716, 1.3, 11.796], [3.232, 2.259, 14.412], [1.741, 4.949, 12.118], [1.046, 8.33, 8.159], [0.931, 10.199, 11.817], [8.248, 9.148, 23.323], [4.75, 0.084, 24.85], [7.693, 5.97, 12.352], [1.307, -0.131, 19.701], [10.157, 8.703, 19.05], [4.802, 4.994, 19.348], [8.259, 8.484, 20.961], [4.79, 8.956, 21.153], [10.155, 2.418, 20.812], [9.996, 5.016, 23.041], [1.244, 3.897, 23.327], [2.998, -0.24, 23.038], [2.997, 5.008, 23.032], [9.312, 7.985, 16.232], [9.998, -0.234, 23.03], [6.181, 3.471, 19.037], [0.904, 5.004, 18.492], [6.498, 6.484, 24.423], [1.246, 0.082, 24.851], [4.673, 1.287, 20.982], [8.275, 9.913, 19.099], [1.244, 2.525, 24.801], [4.754, 3.76, 21.212], [2.958, 1.074, 19.299], [4.743, 2.526, 24.805], [8.246, 4.416, 18.889], [2.996, 2.482, 22.845], [4.36, 6.332, 18.002], [6.345, 2.398, 20.741], [8.245, 5.336, 24.857], [1.202, 6.308, 16.928], [1.216, 3.728, 21.244], [1.267, 8.845, 21.224], [1.321, 1.256, 21.121], [9.997, 7.739, 22.844], [6.497, 7.737, 22.84], [6.384, 7.571, 20.609], [9.998, 6.486, 24.429], [4.748, 5.335, 24.846], [2.969, 4.102, 19.253], [9.998, 2.49, 22.843], [5.109, 0.426, 17.635], [2.998, 6.481, 24.42], [2.998, 7.734, 22.836], [9.999, 1.233, 24.425], [6.499, -0.235, 23.033], [6.498, 1.231, 24.428], [2.954, 2.573, 20.678], [10.162, 3.314, 19.043], [8.249, 0.083, 24.851], [1.247, 9.148, 23.322], [2.998, 1.231, 24.429], [10.169, 7.454, 20.613], [4.594, 6.436, 20.776], [8.247, 7.778, 24.796], [3.011, 7.674, 20.687], [4.747, 7.776, 24.794], [8.25, 2.524, 24.799], [4.747, 3.893, 23.326], [6.498, 5.012, 23.035], [8.248, 3.9, 23.328], [3.046, 8.944, 16.029], [10.254, 1.657, 13.041], [8.229, 3.366, 20.995], [1.25, 7.776, 24.795], [4.749, 9.147, 23.322], [3.014, 9.03, 19.186], [4.699, -0.084, 19.496], [1.25, 5.335, 24.852], [0.179, -0.065, 15.449], [6.492, 2.486, 22.848], [6.869, 5.909, 19.57], [4.529, 9.898, 12.847], [6.869, 0.669, 19.867], [2.979, 4.475, 15.597], [6.334, 8.734, 18.971], [4.977, 8.072, 16.674], [4.793, 1.954, 12.232], [6.438, 1.677, 16.402], [8.511, 9.681, 14.938], [6.547, 9.294, 15.881], [10.22, 2.02, 16.899], [1.533, 6.574, 19.926], [8.103, 2.858, 17.491], [9.736, 5.924, 15.353], [9.607, 5.734, 19.924], [7.55, 5.428, 15.3], [2.309, -0.094, 14.168], [8.397, 0.181, 17.305], [5.94, 4.404, 13.468], [5.508, 3.725, 15.95], [1.341, 3.581, 17.118], [0.956, 8.662, 16.768], [9.654, 0.639, 19.964]]}, "run_times": ["melt and quench of 2 cells with the learned potential PET-MAD, 64 runs (166 atoms): 2,112 to 5,669 s each on 4 vCPUs (AMD EPYC, Intel Xeon).", "r²SCAN relaxation, 128 runs (166 atoms): 172 to 1,540 s each on 16 vCPUs (AMD EPYC, Intel Xeon).", "HSE06 single point, 4 runs (166 atoms): 456 to 964 s each on 16 vCPUs (AMD EPYC, Intel Xeon)."]}